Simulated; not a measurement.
{"pair": "V–Cu", "atomic_numbers": [23, 29], "series": ["Short-range repulsion between V and another atom", "Short-range repulsion between Cu and another atom"], "about": "The energy of two neutral atoms as they're pushed together, over that of the separate atoms in the same method. It sets how an ion scatters and slows in plasma etching, sputtering and implantation. Each value is that of the lowest electronic state found with the nuclei at rest. A real collision can be too fast to stay in that state, and can eject electrons, and in a solid the neighbours change the last few eV.", "method": "All-electron calculations in PySCF, spin-unrestricted, with scalar relativity (spin-free X2C), Gaussian nuclei, density fitting and no spin–orbit coupling. The basis is Dyall's uncontracted all-electron triple-zeta one, to which we added even-tempered diffuse functions, and d and f functions in its gaps. It has no counterpoise correction. Of the functionals, r²SCAN is the main one, and only ωB97M-V has a term for dispersion.", "search": "At each distance r²SCAN searched the spins and the numbers of filled σ, π, δ and φ orbitals, in the like double-zeta basis, with real orbitals and the symmetry C2v. It moved one electron at a time, tried the neighbouring distances' configurations and orbitals, and tried opposite spins on the two atoms. The other methods ranked up to twelve of its configurations within 2 eV of its lowest, in that basis. Its own lowest few and each of theirs were then run in the triple-zeta basis, where each method gives its lowest. They all start from r²SCAN's orbitals, so they can miss a state that it puts higher or lacks, as where Hartree–Fock would part the two spins further, or slide into another of the same symmetry. No solution's stability was tested, so one may be a saddle point, and too high. For each free atom, up to eight within 2 eV were run in every method. A d-block atom was also run from every high-spin filling of its s and d orbitals, and of their hybrids. Under about 100 eV, Hartree–Fock then made a like search of its own for the pair, and gives the lower of its two results. MP2 and CCSD(T) weren't run on that search's states.", "correlated_methods": "CCSD(T) is unrestricted MP2 in the triple-zeta basis, plus the difference between CCSD(T) and MP2 in the double-zeta one, without its highest empty orbitals. For the pair it's the lowest over the configurations that are lowest in r²SCAN, ωB97M-V or MP2. A run with an amplitude over 0.6 has broken down, and isn't counted, for the pair or for an atom. CCSD(T) also needs the same Hartree–Fock determinant in both bases. So under 100 eV it isn't given where a jump in the difference between their MP2 correlation energies suggests otherwise, as at about 0.2% of points. MP2 and CCSD(T) correlate the outer 32 of the 52 electrons, and are given only at distances where a gap still lies between those and the rest. In MP2 tests of four heavy pairs that freeze shallow shells, that raised the repulsion by up to 4% at 20 to 110 eV, and by up to 16% at a few eV.", "formulas": "ZBL, Kr–C and Molière aren't calculations of this pair. They're the general screened Coulomb formulas that simulators of sputtering and implantation use, with the last two on Firsov's screening length, as in SDTrimSP's manual (Mutzke et al., report IPP 2019-02).", "numerical_checks": "A sample of 89 pairs was searched again, about twice as widely. Atoms with open d shells are the hardest to search, and there is one such atom in 39 of those pairs, and two in 14. Of the sample's 1845 distances, the second search was over 0.05 eV lower at 5 (at worst by 0.08 eV, for Mg–La at 2.2 Å, or 4% of its energy of 2.11 eV), and the first at 4 (at worst by 0.12 eV, for Br–Zr at 2 Å, or 7.1% of its energy of -1.67 eV). At 24 test geometries of 12 pairs, a much finer grid, exact integrals on the same density, and dropping fewer nearly dependent functions each moved r²SCAN's repulsion by at most 0.004 eV, and at most 0.7%.", "lab_check": "This sort of pair hasn't been checked against measurements, which we have only for pairs of noble gases. Pairs of noble gases missed our check against 26 curves of 14 pairs, which were fitted to the scattering of fast beams between 1954 and 1974, and mostly come from one review (Leonas, Sov. Phys. Usp. 15, 266 (1973)). At the middles of those curves, from 0.4 to 78 eV, r²SCAN's closest approach is off by a mean 5.4% (the mark was 5%, the signed mean is +3.7% and the worst 13%), CCSD(T)'s by 5.4% and the ZBL formula's by 9.7%. In its changes between pairs, of a mean 0.61 Å, r²SCAN is off by 21% (the mark was a third), with the right sign in 219 of the 222 over 0.1 Å.", "doubts": ["CCSD(T) puts the free V atom's configuration that is lowest in r²SCAN 0.3 eV over another. So the two methods' curves end in unlike atoms, and r²SCAN's last few eV are less sure, as are the formulas' errors against them.", "Some of these results are doubtful; see the notes after them."], "free_atoms_in_r²SCAN": {"V": {"spin": 5, "highest_filled_level_eV": -2.8, "spin_in_other_methods": {"ωB97M-V": 3, "Hartree–Fock": 3, "CCSD(T)": 3}}, "Cu": {"spin": 1, "highest_filled_level_eV": -4.91}}, "energies_eV": [{"distance_Å": 0.2, "r²SCAN": 12066.9, "LDA": 12045.3, "PBE0": 12061.6, "ωB97M-V": 12067.1, "Hartree–Fock": 12073.2, "ZBL": 11945.4, "Kr–C": 11941.1, "Molière": 11590.7}, {"distance_Å": 0.25, "r²SCAN": 7316.0, "LDA": 7299.9, "PBE0": 7312.1, "ωB97M-V": 7316.3, "Hartree–Fock": 7317.4, "MP2": 7320.4, "CCSD(T)": 7318.8, "ZBL": 7370.6, "Kr–C": 7448.9, "Molière": 7382.7}, {"distance_Å": 0.3, "r²SCAN": 4711.3, "LDA": 4698.3, "PBE0": 4708.6, "ωB97M-V": 4712.0, "Hartree–Fock": 4712.4, "MP2": 4715.1, "CCSD(T)": 4713.6, "ZBL": 4813.3, "Kr–C": 4916.9, "Molière": 5021.5}, {"distance_Å": 0.35, "r²SCAN": 3205.4, "LDA": 3194.2, "PBE0": 3203.3, "ωB97M-V": 3206.1, "Hartree–Fock": 3207.7, "MP2": 3209.0, "CCSD(T)": 3207.5, "ZBL": 3278.4, "Kr–C": 3377.9, "Molière": 3575.5}, {"distance_Å": 0.4, "r²SCAN": 2281.3, "LDA": 2272.1, "PBE0": 2279.6, "ωB97M-V": 2282.1, "Hartree–Fock": 2283.3, "MP2": 2284.9, "CCSD(T)": 2283.4, "ZBL": 2307.7, "Kr–C": 2392.1, "Molière": 2630.5}, {"distance_Å": 0.45, "r²SCAN": 1616.5, "LDA": 1608.8, "PBE0": 1614.9, "ωB97M-V": 1616.7, "Hartree–Fock": 1617.8, "MP2": 1618.4, "CCSD(T)": 1617.2, "ZBL": 1668.0, "Kr–C": 1735.5, "Molière": 1981.9}, {"distance_Å": 0.5, "r²SCAN": 1131.5, "LDA": 1125.7, "PBE0": 1130.4, "ωB97M-V": 1131.9, "Hartree–Fock": 1131.7, "MP2": 1132.8, "CCSD(T)": 1131.6, "ZBL": 1232.2, "Kr–C": 1284.5, "Molière": 1520.0}, {"distance_Å": 0.6, "r²SCAN": 584.3, "LDA": 580.5, "PBE0": 583.9, "ωB97M-V": 585.2, "Hartree–Fock": 584.7, "MP2": 585.5, "CCSD(T)": 584.8, "ZBL": 707.9, "Kr–C": 738.6, "Molière": 928.2}, {"distance_Å": 0.7, "r²SCAN": 325.4, "LDA": 322.7, "PBE0": 325.4, "ωB97M-V": 326.3, "Hartree–Fock": 326.5, "MP2": 326.4, "CCSD(T)": 326.0, "ZBL": 428.4, "Kr–C": 446.8, "Molière": 586.5}, {"distance_Å": 0.8, "r²SCAN": 192.6, "LDA": 190.4, "PBE0": 192.9, "ωB97M-V": 193.6, "Hartree–Fock": 194.9, "MP2": 193.3, "CCSD(T)": 193.5, "ZBL": 269.5, "Kr–C": 281.0, "Molière": 379.2}, {"distance_Å": 0.9, "r²SCAN": 117.5, "LDA": 115.5, "PBE0": 118.0, "ωB97M-V": 118.5, "Hartree–Fock": 121.2, "MP2": 117.8, "CCSD(T)": 118.5, "ZBL": 174.6, "Kr–C": 182.0, "Molière": 249.3}, {"distance_Å": 1.0, "r²SCAN": 71.95, "LDA": 69.99, "PBE0": 72.65, "ωB97M-V": 72.99, "Hartree–Fock": 76.8, "MP2": 71.79, "CCSD(T)": 73.09, "ZBL": 115.9, "Kr–C": 120.6, "Molière": 166.1}, {"distance_Å": 1.1, "r²SCAN": 43.84, "LDA": 41.9, "PBE0": 44.7, "ωB97M-V": 44.9, "Hartree–Fock": 49.3, "MP2": 43.89, "CCSD(T)": 45.0, "ZBL": 78.56, "Kr–C": 81.4, "Molière": 111.7}, {"distance_Å": 1.2, "r²SCAN": 26.61, "LDA": 24.73, "PBE0": 27.54, "ωB97M-V": 27.66, "Hartree–Fock": 32.4, "MP2": 26.54, "CCSD(T)": 27.71, "ZBL": 54.19, "Kr–C": 55.69, "Molière": 75.82}, {"distance_Å": 1.3, "r²SCAN": 16.11, "LDA": 14.32, "PBE0": 17.04, "ωB97M-V": 17.12, "Hartree–Fock": 21.84, "MP2": 16.23, "CCSD(T)": 17.07, "ZBL": 37.99, "Kr–C": 38.53, "Molière": 51.81}, {"distance_Å": 1.4, "r²SCAN": 9.678, "LDA": 8.006, "PBE0": 10.55, "ωB97M-V": 10.63, "Hartree–Fock": 15.04, "MP2": 10.05, "CCSD(T)": 10.51, "ZBL": 27.03, "Kr–C": 26.89, "Molière": 35.61}, {"distance_Å": 1.5, "r²SCAN": 5.666, "LDA": 4.114, "PBE0": 6.461, "ωB97M-V": 6.545, "Hartree–Fock": 10.55, "MP2": 6.585, "CCSD(T)": 6.462, "ZBL": 19.49, "Kr–C": 18.9, "Molière": 24.6}, {"distance_Å": 1.6, "r²SCAN": 3.104, "LDA": 1.668, "PBE0": 3.815, "ωB97M-V": 3.892, "Hartree–Fock": 7.423, "MP2": 3.693, "CCSD(T)": 3.851, "ZBL": 14.23, "Kr–C": 13.36, "Molière": 17.07}, {"distance_Å": 1.8, "r²SCAN": 0.06, "LDA": -0.938, "PBE0": 0.796, "ωB97M-V": 0.816, "Hartree–Fock": 3.675, "MP2": 0.582, "CCSD(T)": 0.769, "ZBL": 7.847, "Kr–C": 6.775, "Molière": 8.315}, {"distance_Å": 2.0, "r²SCAN": -1.301, "LDA": -2.113, "PBE0": -0.735, "ωB97M-V": -0.77, "Hartree–Fock": 1.704, "MP2": -0.864, "CCSD(T)": -0.723, "ZBL": 4.498, "Kr–C": 3.485, "Molière": 4.101}], "closest_approach": {"about": "The turning point of a head-on collision with that energy in the centre-of-mass frame, by interpolating each method's energies.", "values": [{"energy_eV": 1, "distance_Å": {"r²SCAN": 1.72, "LDA": 1.638, "PBE0": 1.782, "ωB97M-V": 1.784, "MP2": 1.763, "CCSD(T)": 1.779, "ZBL": 2.6, "Kr–C": 2.384, "Molière": 2.407}, "formulas'_errors_in_%_of_r²SCAN's_distance": {"ZBL": 51.2, "Kr–C": 38.6, "Molière": 40.0}, "of_the_methods_but_Hartree–Fock": {"spread_in_%_of_r²SCAN's_distance": 8.5, "against_ZBL": "all stop the atoms closer together"}}, {"energy_eV": 3, "distance_Å": {"r²SCAN": 1.605, "LDA": 1.54, "PBE0": 1.641, "ωB97M-V": 1.645, "Hartree–Fock": 1.855, "MP2": 1.632, "CCSD(T)": 1.642, "ZBL": 2.153, "Kr–C": 2.046, "Molière": 2.089}, "formulas'_errors_in_%_of_r²SCAN's_distance": {"ZBL": 34.2, "Kr–C": 27.5, "Molière": 30.2}, "of_the_methods_but_Hartree–Fock": {"spread_in_%_of_r²SCAN's_distance": 6.5, "against_ZBL": "all stop the atoms closer together"}}, {"energy_eV": 10, "distance_Å": {"r²SCAN": 1.394, "LDA": 1.363, "PBE0": 1.411, "ωB97M-V": 1.413, "Hartree–Fock": 1.515, "MP2": 1.401, "CCSD(T)": 1.41, "ZBL": 1.717, "Kr–C": 1.685, "Molière": 1.748}, "formulas'_errors_in_%_of_r²SCAN's_distance": {"ZBL": 23.2, "Kr–C": 20.9, "Molière": 25.5}, "of_the_methods_but_Hartree–Fock": {"spread_in_%_of_r²SCAN's_distance": 3.6, "against_ZBL": "all stop the atoms closer together"}}, {"energy_eV": 30, "distance_Å": {"r²SCAN": 1.176, "LDA": 1.164, "PBE0": 1.182, "ωB97M-V": 1.183, "Hartree–Fock": 1.219, "MP2": 1.175, "CCSD(T)": 1.184, "ZBL": 1.369, "Kr–C": 1.369, "Molière": 1.446}, "formulas'_errors_in_%_of_r²SCAN's_distance": {"ZBL": 16.4, "Kr–C": 16.4, "Molière": 23.0}, "of_the_methods_but_Hartree–Fock": {"spread_in_%_of_r²SCAN's_distance": 1.7, "against_ZBL": "all stop the atoms closer together"}}, {"energy_eV": 100, "distance_Å": {"r²SCAN": 0.933, "LDA": 0.929, "PBE0": 0.934, "ωB97M-V": 0.935, "Hartree–Fock": 0.942, "MP2": 0.933, "CCSD(T)": 0.935, "ZBL": 1.037, "Kr–C": 1.047, "Molière": 1.128}, "formulas'_errors_in_%_of_r²SCAN's_distance": {"ZBL": 11.2, "Kr–C": 12.3, "Molière": 21.0}, "of_the_methods_but_Hartree–Fock": {"spread_in_%_of_r²SCAN's_distance": 0.7, "against_ZBL": "all stop the atoms closer together"}}, {"energy_eV": 300, "distance_Å": {"r²SCAN": 0.715, "LDA": 0.713, "PBE0": 0.715, "ωB97M-V": 0.715, "Hartree–Fock": 0.716, "MP2": 0.715, "CCSD(T)": 0.715, "ZBL": 0.776, "Kr–C": 0.785, "Molière": 0.855}, "formulas'_errors_in_%_of_r²SCAN's_distance": {"ZBL": 8.6, "Kr–C": 9.9, "Molière": 19.7}, "of_the_methods_but_Hartree–Fock": {"spread_in_%_of_r²SCAN's_distance": 0.3, "against_ZBL": "all stop the atoms closer together"}}, {"energy_eV": 1000, "distance_Å": {"r²SCAN": 0.518, "LDA": 0.517, "PBE0": 0.518, "ωB97M-V": 0.518, "Hartree–Fock": 0.518, "MP2": 0.518, "CCSD(T)": 0.518, "ZBL": 0.536, "Kr–C": 0.544, "Molière": 0.584}, "formulas'_errors_in_%_of_r²SCAN's_distance": {"ZBL": 3.6, "Kr–C": 5.0, "Molière": 12.8}, "of_the_methods_but_Hartree–Fock": {"spread_in_%_of_r²SCAN's_distance": 0.2, "against_ZBL": "all stop the atoms closer together"}}, {"energy_eV": 3000, "distance_Å": {"r²SCAN": 0.3594, "LDA": 0.3589, "PBE0": 0.3593, "ωB97M-V": 0.3594, "Hartree–Fock": 0.3595, "MP2": 0.3596, "CCSD(T)": 0.3595, "ZBL": 0.3622, "Kr–C": 0.3668, "Molière": 0.378}, "formulas'_errors_in_%_of_r²SCAN's_distance": {"ZBL": 0.8, "Kr–C": 2.1, "Molière": 5.2}, "of_the_methods_but_Hartree–Fock": {"spread_in_%_of_r²SCAN's_distance": 0.2, "against_ZBL": "all stop the atoms closer together"}}]}, "momentum_transfer_cross_section": {"about": "The classical scattering integral of 1 − cos θ over the impact area, at that energy in the centre-of-mass frame, by our own quadrature. A calculated curve counts only where it's positive, so the pair's attraction is left out. The nuclear stopping is the energy that the moving atom loses to one at rest, integrated over the impact area, and so is that area times half its loss in a head-on collision. It's for the elements' mean masses, and leaves out electronic stopping.", "values": [{"energy_eV": 100, "area_Å²": {"r²SCAN": 3.18, "LDA": 3.15, "PBE0": 3.19, "ωB97M-V": 3.2, "MP2": 3.17, "CCSD(T)": 3.2, "ZBL": 4.01, "Kr–C": 4.08, "Molière": 4.68}, "formulas'_errors_in_%_of_r²SCAN's_area": {"ZBL": 26.1, "Kr–C": 28.3, "Molière": 46.9}, "nuclear_stopping": {"V on Cu": {"energy_in_the_laboratory_eV": 180, "eV_Å²": {"r²SCAN": 283.0, "ZBL": 357.0}}, "Cu on V": {"energy_in_the_laboratory_eV": 225, "eV_Å²": {"r²SCAN": 353.0, "ZBL": 445.0}}}}, {"energy_eV": 300, "area_Å²": {"r²SCAN": 1.94, "LDA": 1.94, "PBE0": 1.94, "ωB97M-V": 1.95, "MP2": 1.94, "CCSD(T)": 1.95, "ZBL": 2.32, "Kr–C": 2.38, "Molière": 2.8}, "formulas'_errors_in_%_of_r²SCAN's_area": {"ZBL": 19.4, "Kr–C": 22.3, "Molière": 44.3}, "nuclear_stopping": {"V on Cu": {"energy_in_the_laboratory_eV": 540, "eV_Å²": {"r²SCAN": 519.0, "ZBL": 619.0}}, "Cu on V": {"energy_in_the_laboratory_eV": 674, "eV_Å²": {"r²SCAN": 647.0, "ZBL": 772.0}}}}, {"energy_eV": 1000, "area_Å²": {"r²SCAN": 1.04, "LDA": 1.03, "PBE0": 1.04, "ωB97M-V": 1.04, "MP2": 1.04, "CCSD(T)": 1.04, "ZBL": 1.16, "Kr–C": 1.19, "Molière": 1.4}, "formulas'_errors_in_%_of_r²SCAN's_area": {"ZBL": 11.8, "Kr–C": 14.9, "Molière": 35.3}, "nuclear_stopping": {"V on Cu": {"energy_in_the_laboratory_eV": 1802, "eV_Å²": {"r²SCAN": 922.0, "ZBL": 1030.0}}, "Cu on V": {"energy_in_the_laboratory_eV": 2247, "eV_Å²": {"r²SCAN": 1150.0, "ZBL": 1290.0}}}}, {"energy_eV": 3000, "area_Å²": {"r²SCAN": 0.542, "LDA": 0.541, "PBE0": 0.542, "ωB97M-V": 0.542, "MP2": 0.543, "CCSD(T)": 0.542, "ZBL": 0.556, "Kr–C": 0.571, "Molière": 0.636}, "formulas'_errors_in_%_of_r²SCAN's_area": {"ZBL": 2.5, "Kr–C": 5.4, "Molière": 17.2}, "nuclear_stopping": {"V on Cu": {"energy_in_the_laboratory_eV": 5405, "eV_Å²": {"r²SCAN": 1450.0, "ZBL": 1480.0}}, "Cu on V": {"energy_in_the_laboratory_eV": 6742, "eV_Å²": {"r²SCAN": 1810.0, "ZBL": 1850.0}}}}]}, "electronic_states": {"about": "In r²SCAN. The screening is the energy as a share of the bare nuclei's repulsion. The spin is the excess of electrons with one spin over those with the other, or 2S. Where S² is well over S(S + 1), the determinant mixes several spin states, and its spin needn't be the true ground state's. Other methods' spins are given where their lowest configuration's differs. A dipole is positive if the second atom's end is. The next configuration's energy is over the lowest's, and is given only where one that was run lies within 1 eV. It has to differ in its numbers of σ, π, δ or φ electrons, or of doubly filled orbitals.", "values": [{"distance_Å": 0.2, "screening": 0.251, "electrons": "22 σ, 24 π, 6 δ", "spin": 4, "S²": 6.0, "highest_filled_level_eV": -4.41, "dipole_D": -1.08, "next_configuration_eV": 0.45, "starts_tried": 15}, {"distance_Å": 0.25, "screening": 0.19, "electrons": "22 σ, 24 π, 6 δ", "spin": 4, "S²": 6.01, "highest_filled_level_eV": -5.52, "dipole_D": -0.7, "starts_tried": 16}, {"distance_Å": 0.3, "screening": 0.147, "electrons": "22 σ, 24 π, 6 δ", "spin": 4, "S²": 6.01, "highest_filled_level_eV": -5.13, "dipole_D": -1.01, "next_configuration_eV": 0.62, "starts_tried": 14}, {"distance_Å": 0.35, "screening": 0.117, "electrons": "23 σ, 24 π, 5 δ", "spin": 2, "S²": 2.01, "highest_filled_level_eV": -5.47, "dipole_D": -1.77, "starts_tried": 18}, {"distance_Å": 0.4, "screening": 0.095, "electrons": "23 σ, 24 π, 5 δ", "spin": 2, "S²": 2.01, "highest_filled_level_eV": -5.56, "dipole_D": -2.85, "next_configuration_eV": 0.41, "starts_tried": 23}, {"distance_Å": 0.45, "screening": 0.0757, "electrons": "24 σ, 24 π, 4 δ", "spin": 0, "S²": 0.0, "highest_filled_level_eV": -5.34, "dipole_D": -3.25, "starts_tried": 13}, {"distance_Å": 0.5, "screening": 0.0589, "electrons": "24 σ, 23 π, 5 δ", "spin": 2, "S²": 2.01, "highest_filled_level_eV": -3.92, "dipole_D": -2.65, "spin_in_other_methods": {"PBE0": 0, "ωB97M-V": 0, "Hartree–Fock": 0, "MP2": 0, "CCSD(T)": 0}, "next_configuration_eV": 0.19, "starts_tried": 20}, {"distance_Å": 0.6, "screening": 0.0365, "electrons": "24 σ, 22 π, 6 δ", "spin": 4, "S²": 6.03, "highest_filled_level_eV": -2.99, "dipole_D": -2.71, "next_configuration_eV": 0.91, "starts_tried": 17}, {"distance_Å": 0.7, "screening": 0.0237, "electrons": "24 σ, 22 π, 6 δ", "spin": 4, "S²": 6.03, "highest_filled_level_eV": -4.2, "dipole_D": -3.54, "starts_tried": 26}, {"distance_Å": 0.8, "screening": 0.016, "electrons": "24 σ, 22 π, 6 δ", "spin": 4, "S²": 6.03, "highest_filled_level_eV": -4.22, "dipole_D": -4.11, "starts_tried": 24}, {"distance_Å": 0.9, "screening": 0.011, "electrons": "24 σ, 22 π, 6 δ", "spin": 4, "S²": 6.03, "highest_filled_level_eV": -4.22, "dipole_D": -4.53, "next_configuration_eV": 0.84, "starts_tried": 24}, {"distance_Å": 1.0, "screening": 0.00749, "electrons": "24 σ, 22 π, 6 δ", "spin": 4, "S²": 6.02, "highest_filled_level_eV": -4.12, "dipole_D": -4.74, "next_configuration_eV": 0.74, "starts_tried": 16}, {"distance_Å": 1.1, "screening": 0.00502, "electrons": "24 σ, 22 π, 6 δ", "spin": 4, "S²": 6.02, "highest_filled_level_eV": -3.95, "dipole_D": -4.62, "next_configuration_eV": 0.67, "starts_tried": 17}, {"distance_Å": 1.2, "screening": 0.00332, "electrons": "24 σ, 22 π, 6 δ", "spin": 4, "S²": 6.02, "highest_filled_level_eV": -3.76, "dipole_D": -4.4, "next_configuration_eV": 0.62, "starts_tried": 18}, {"distance_Å": 1.3, "screening": 0.00218, "electrons": "24 σ, 22 π, 6 δ", "spin": 4, "S²": 6.02, "highest_filled_level_eV": -3.58, "dipole_D": -4.2, "next_configuration_eV": 0.55, "starts_tried": 18}, {"distance_Å": 1.4, "screening": 0.00141, "electrons": "24 σ, 22 π, 6 δ", "spin": 4, "S²": 6.03, "highest_filled_level_eV": -3.44, "dipole_D": -3.94, "next_configuration_eV": 0.44, "starts_tried": 18}, {"distance_Å": 1.5, "screening": 0.000885, "electrons": "24 σ, 22 π, 6 δ", "spin": 4, "S²": 6.04, "highest_filled_level_eV": -3.19, "dipole_D": -3.66, "next_configuration_eV": 0.29, "starts_tried": 23}, {"distance_Å": 1.6, "screening": 0.000517, "electrons": "24 σ, 22 π, 6 δ", "spin": 4, "S²": 6.06, "highest_filled_level_eV": -2.97, "dipole_D": -3.38, "next_configuration_eV": 0.06, "starts_tried": 20}, {"distance_Å": 1.8, "screening": 1.12e-05, "electrons": "25 σ, 22 π, 5 δ", "spin": 4, "S²": 6.03, "highest_filled_level_eV": -3.77, "dipole_D": -1.29, "next_configuration_eV": 0.12, "starts_tried": 25}, {"distance_Å": 2.0, "screening": -0.000271, "electrons": "25 σ, 22 π, 5 δ", "spin": 4, "S²": 6.04, "highest_filled_level_eV": -3.83, "dipole_D": -1.3, "next_configuration_eV": 0.13, "starts_tried": 22}]}, "convergence_with_the_basis": [{"distance_Å": 0.35, "r²SCAN_eV": {"double_zeta": 3261.5, "triple_zeta": 3205.4, "quadruple_zeta": 3202.8}, "triple_over_quadruple_in_%": 0.1}, {"distance_Å": 0.7, "r²SCAN_eV": {"double_zeta": 332.9, "triple_zeta": 325.4, "quadruple_zeta": 325.0}, "triple_over_quadruple_in_%": 0.1}, {"distance_Å": 1.2, "r²SCAN_eV": {"double_zeta": 26.99, "triple_zeta": 26.61, "quadruple_zeta": 26.54}, "triple_over_quadruple_in_%": 0.2}, {"distance_Å": 1.6, "r²SCAN_eV": {"double_zeta": 3.102, "triple_zeta": 3.104, "quadruple_zeta": 3.098}, "triple_over_quadruple_in_%": 0.2}], "against_VASP": {"about": "How close VASP's PAW files can come. These are other runs than those above: r²SCAN without spin and with Fermi smearing of 0.3 eV, for the pair and its atoms, so that both codes treat spin and occupations alike. The values are free energies. VASP had its PBE-made files, a cubic box of 11 Å and the stated cutoff. Its error is against PySCF with all electrons, and includes those of its frozen cores, its overlapping spheres, its cutoff and its box, and that of PySCF's basis. The box's reached 3.5% in tests with Cs, at 3 eV. VASP's error is given as a percentage only where the all-electron repulsion is over 3 eV. A null is a run that didn't converge or finish, as VASP's may not where its spheres overlap far.", "values": [{"distance_Å": 0.9, "all_electrons_eV": 115.8, "VASP_eV": {"V and Cu at 400 eV": 48.48, "V_pv and Cu_pv at 400 eV": 173.2, "V_sv_GW and Cu_sv_GW at 900 eV": 159.8}, "error_in_%": {"V and Cu at 400 eV": -58.1, "V_pv and Cu_pv at 400 eV": 49.6, "V_sv_GW and Cu_sv_GW at 900 eV": 38.0}}, {"distance_Å": 1.0, "all_electrons_eV": 70.19, "VASP_eV": {"V and Cu at 400 eV": 27.51, "V_pv and Cu_pv at 400 eV": 97.19, "V_sv_GW and Cu_sv_GW at 900 eV": 85.18}, "error_in_%": {"V and Cu at 400 eV": -60.8, "V_pv and Cu_pv at 400 eV": 38.5, "V_sv_GW and Cu_sv_GW at 900 eV": 21.4}}, {"distance_Å": 1.1, "all_electrons_eV": 42.22, "VASP_eV": {"V and Cu at 400 eV": 16.19, "V_pv and Cu_pv at 400 eV": 55.48, "V_sv_GW and Cu_sv_GW at 900 eV": 46.78}, "error_in_%": {"V and Cu at 400 eV": -61.7, "V_pv and Cu_pv at 400 eV": 31.4, "V_sv_GW and Cu_sv_GW at 900 eV": 10.8}}, {"distance_Å": 1.2, "all_electrons_eV": 25.17, "VASP_eV": {"V and Cu at 400 eV": 9.937, "V_pv and Cu_pv at 400 eV": 32.05, "V_sv_GW and Cu_sv_GW at 900 eV": 26.37}, "error_in_%": {"V and Cu at 400 eV": -60.5, "V_pv and Cu_pv at 400 eV": 27.3, "V_sv_GW and Cu_sv_GW at 900 eV": 4.8}}, {"distance_Å": 1.3, "all_electrons_eV": 14.77, "VASP_eV": {"V and Cu at 400 eV": 6.373, "V_pv and Cu_pv at 400 eV": 18.4, "V_sv_GW and Cu_sv_GW at 900 eV": 15.02}, "error_in_%": {"V and Cu at 400 eV": -56.9, "V_pv and Cu_pv at 400 eV": 24.5, "V_sv_GW and Cu_sv_GW at 900 eV": 1.7}}, {"distance_Å": 1.4, "all_electrons_eV": 8.371, "VASP_eV": {"V and Cu at 400 eV": 4.167, "V_pv and Cu_pv at 400 eV": 10.29, "V_sv_GW and Cu_sv_GW at 900 eV": 8.409}, "error_in_%": {"V and Cu at 400 eV": -50.2, "V_pv and Cu_pv at 400 eV": 23.0, "V_sv_GW and Cu_sv_GW at 900 eV": 0.5}}, {"distance_Å": 1.5, "all_electrons_eV": 4.371, "VASP_eV": {"V and Cu at 400 eV": 2.53, "V_pv and Cu_pv at 400 eV": 5.396, "V_sv_GW and Cu_sv_GW at 900 eV": 4.38}, "error_in_%": {"V and Cu at 400 eV": -42.1, "V_pv and Cu_pv at 400 eV": 23.4, "V_sv_GW and Cu_sv_GW at 900 eV": 0.2}}, {"distance_Å": 1.6, "all_electrons_eV": 1.825, "VASP_eV": {"V and Cu at 400 eV": 1.114, "V_pv and Cu_pv at 400 eV": 2.339, "V_sv_GW and Cu_sv_GW at 900 eV": 1.828}}, {"distance_Å": 1.8, "all_electrons_eV": -0.875, "VASP_eV": {"V and Cu at 400 eV": -0.986, "V_pv and Cu_pv at 400 eV": -0.747, "V_sv_GW and Cu_sv_GW at 900 eV": -0.879}}, {"distance_Å": 2.0, "all_electrons_eV": -1.952, "VASP_eV": {"V and Cu at 400 eV": -1.985, "V_pv and Cu_pv at 400 eV": -1.912, "V_sv_GW and Cu_sv_GW at 900 eV": -1.956}}, {"distance_Å": 2.2, "all_electrons_eV": -2.27, "VASP_eV": {"V and Cu at 400 eV": -2.281, "V_pv and Cu_pv at 400 eV": -2.252, "V_sv_GW and Cu_sv_GW at 900 eV": -2.272}}]}, "notes_on_the_results": {"doubts": ["At 1.1, 1.2, 1.3 Å a coupled-cluster amplitude is over 0.25, so one determinant describes the pair poorly, and MP2 and CCSD(T) are less sure there."]}, "run_times": ["a free atom's levels in PySCF, in r²SCAN and then Hartree–Fock, to choose its frozen core, 2 runs (1 atoms): 3 to 5 s each on 16 vCPUs (AMD EPYC).", "all-electron runs of a free atom in PySCF: a search of its configurations in r²SCAN, and then LDA, PBE0, ωB97M-V, Hartree–Fock, MP2 and CCSD(T), 2 runs (1 atoms): 32 to 179 s each on 16 vCPUs (AMD EPYC).", "all-electron runs of the pair at each distance in PySCF: a search of its configurations in r²SCAN, and then LDA, PBE0, ωB97M-V, Hartree–Fock, MP2 and CCSD(T) (2 atoms): 6,525 s on 32 vCPUs (Intel Xeon).", "a search of the pair's configurations, in all-electron Hartree–Fock in PySCF (2 atoms): 1,892 s on 16 vCPUs (Intel Xeon).", "all-electron runs of a free atom in PySCF, from each high-spin filling of its s and d orbitals: r²SCAN, LDA, PBE0, ωB97M-V, Hartree–Fock, MP2 and CCSD(T), 2 runs (1 atoms): 25 to 87 s each on 16 vCPUs (Intel Xeon).", "all-electron r²SCAN single points without spin in PySCF, of the pair and its atoms (2 atoms): 211 s on 16 vCPUs (AMD EPYC)."]}